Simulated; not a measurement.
{"formula": "PbZrS3", "space_group": "Pnma", "property": "Seebeck coefficient against doping and temperature", "of": {"carriers": "electrons"}, "method": {"name": "Boltzmann equation at a constant relaxation time, on HSE06's bands with spin–orbit coupling, as our own script fitted them to its levels and r²SCAN's", "program": "The DFT code and BoltzTraP2 26.3.1", "known_error": "In our only tests with gaps over 1 eV in r²SCAN, on three oxides and TiCoSb, whose gaps reach 2.2 eV, it fell short of all 14 measured coefficients, typically by a third. Our checks add no k-points between the lines that a note describes, so a value can occasionally be off by several times what they show, above all where many bands cross near an edge, as in a supercell."}, "notes": ["Each mass is that of one parabolic band with as many electrons and the same conductivity or Seebeck coefficient.", "While one sign of carrier conducts, the coefficient depends on how the relaxation time changes with energy, and not on its length. The second set of values has scattering in proportion to the density of states, which in doped crystals missed measurements by more, nearly always falling short, and sometimes had the wrong sign.", "The highest power factor is sought among the dopings of 10¹⁷ to 10²¹ per cm³ that give the coefficient the carriers' own sign, and leave the Fermi level within 0.5 eV of the gap.", "Doping only moves the Fermi level in the static crystal's bands, which is crude at 10²¹ per cm³. Phonon drag and polarons are left out, and whether the crystal can be so doped or so heated isn't calculated."], "caution": "Some of these results are doubtful; see the notes after them.", "values": {"net_doping_per_cm3": [1e+18, 1e+19, 1e+20, 1e+21], "seebeck_coefficient_microvolt_per_K": {"300 K": [-617, -419, -226, -61], "600 K": [-688, -490, -293, -103], "900 K": [-724, -526, -328, -133]}, "seebeck_coefficient_with_scattering_by_density_of_states_microvolt_per_K": {"300 K": [-574, -377, -191, -60], "600 K": [-662, -464, -269, -92], "900 K": [-701, -503, -306, -112]}, "seebeck_coefficient_by_axis_microvolt_per_K": {"a": {"300 K": [-601, -403, -210, -47], "600 K": [-669, -471, -273, -84], "900 K": [-701, -503, -305, -107]}, "b": {"300 K": [-630, -432, -237, -69], "600 K": [-700, -502, -304, -110], "900 K": [-735, -537, -338, -142]}, "c": {"300 K": [-578, -380, -189, -22], "600 K": [-647, -449, -252, -73], "900 K": [-694, -496, -299, -122]}}, "conductivity_over_relaxation_time_1e18_per_ohm_m_s": {"300 K": [0.032, 0.32, 3.1, 28], "600 K": [0.029, 0.29, 2.9, 26], "900 K": [0.027, 0.27, 2.6, 24]}, "conductivity_over_relaxation_time_by_axis_1e18_per_ohm_m_s": {"a": {"300 K": [0.033, 0.33, 3.2, 23], "600 K": [0.027, 0.27, 2.6, 20], "900 K": [0.022, 0.22, 2.2, 18]}, "b": {"300 K": [0.056, 0.56, 5.7, 60], "600 K": [0.058, 0.58, 5.8, 56], "900 K": [0.055, 0.55, 5.5, 53]}, "c": {"300 K": [0.0052, 0.052, 0.47, 2.4], "600 K": [0.0035, 0.035, 0.33, 2.1], "900 K": [0.0027, 0.027, 0.26, 1.9]}}, "undoped_seebeck_coefficient_microvolt_per_K": {"900 K": -203}, "undoped_seebeck_coefficient_with_scattering_by_density_of_states_microvolt_per_K": {"900 K": 169}, "undoped_seebeck_coefficient_by_axis_microvolt_per_K": {"a": {"900 K": -66}, "b": {"900 K": -363}, "c": {"900 K": 586}}, "undoped_conductivity_over_relaxation_time_1e18_per_ohm_m_s": {"900 K": 4.8e-05}, "undoped_conductivity_over_relaxation_time_by_axis_1e18_per_ohm_m_s": {"a": {"900 K": 4.3e-05}, "b": {"900 K": 8.9e-05}, "c": {"900 K": 1e-05}}, "undoped_carriers_of_each_sign_per_cm3": {"900 K": 1000000000000000.0}, "fermi_level_above_the_conduction_band_bottom_eV": {"300 K": [-0.12, -0.06, 0.01, 0.14], "600 K": [-0.29, -0.17, -0.05, 0.13], "900 K": [-0.49, -0.31, -0.12, 0.1]}, "conductivity_mass_in_electron_masses": {"300 K": [0.89, 0.89, 0.9, 0.99], "600 K": [0.96, 0.96, 0.97, 1.1], "900 K": [1.1, 1.1, 1.1, 1.2]}, "seebeck_mass_in_electron_masses": {"300 K": [2.6, 2.6, 2.6, 2.1], "600 K": [2.3, 2.3, 2.2, 1.9], "900 K": [2.0, 2.0, 2.0, 1.7]}, "highest_power_factor_over_relaxation_time_1e10_W_per_m_K2_s": {"300 K": 18, "600 K": 35, "900 K": 46}, "doping_at_that_power_factor_per_cm3": {"300 K": 3e+20, "600 K": 4e+20, "900 K": 6e+20}, "seebeck_coefficient_at_that_power_factor_microvolt_per_K": {"300 K": -154, "600 K": -174, "900 K": -178}, "gap_of_these_bands_eV": 1.99}, "structure": {"cell": {"a": 9.239, "b": 3.801, "c": 14.027}, "sites": [["Pb", "4c", 0.026, 0.25, 0.1734], ["Zr", "4c", 0.1659, 0.25, 0.5482], ["S", "4c", 0.0084, 0.25, 0.3952], ["S", "4c", 0.1708, 0.25, 0.9897], ["S", "4c", 0.2717, 0.25, 0.714]], "relaxed_in": "r²SCAN", "starting_structure": "a measured one from the Crystallography Open Database"}, "ground_state": {"method": "r²SCAN", "program": "dft", "energy_above_hull_meV_per_atom": 0, "magnetic_order": "none"}, "notes_on_the_results": {"notes": ["The bands are r²SCAN's, corrected by a fit to HSE06's own levels at 36 k-points. Near the edges the fit misses a point that is left out of it by about 4 meV, on average.", "The bands have a gap of 1.99 eV, against a gap of 1.58 eV in r²SCAN with spin–orbit coupling.", "The sums count the calculated bands' states within 1.2 eV of the band edges, with BoltzTraP2's limit on the Fermi function's argument (fd._FD_XMAX) set to 60. For the second set, our script finds the mean squared velocity at each energy in bins of 0.005 meV, on up to eight randomly shifted k-meshes.", "BoltzTraP2 interpolated the bands from 702 k-points that symmetry leaves distinct, and misses further points near the edges by about 1 meV. The crystal's lattice planes lie up to 14.0 Å apart, so each k-point near a band edge was put on a line of 16 across the zone, at right angles to those planes. As a check, the sums were repeated with lines of half as many, and with a Fourier series that is smoother from one line to the next, each time with other random shifts. That changes the given tables of Seebeck coefficients and conductivities by 4% or less, with a coefficient's size taken as at least 86 μV/K and at most 500.", "The undoped values hang on the gap, and the coefficient above all on the assumption that electrons and holes have the same relaxation time. At 900 K the two sets disagree even in its sign, so the bands alone don't settle it. At 900 K they hold only for a perfect crystal, since a real one's defects can outnumber so few carriers. At 300 and 600 K so few carriers cross the gap that they aren't given.", "The values without an axis are for grains of all orientations side by side. It can conduct under 5% as well along c as it does at best, so the coefficient there is of little use.", "The remaining notes are on the crystal's structure and ground state.", "Spin–orbit coupling narrows the gap in r²SCAN little, if at all. In our tests on such compounds of Pb, Bi or Po, that gap was typically 20 to 30% narrower than HSE06's, which may itself be too wide."]}, "run_times": {"this_property": ["r²SCAN+SOC single point with band energies, 7 runs (20 atoms, 20 k-points): from 13 s (bands at 6 k-points) to 98 s (bands at 61 k-points) on 16 vCPUs, summing to 5.3 min.", "Gaussian-process model of a hybrid's correction to the bands, 3 runs: 2 to 3 s each on 4 vCPUs (AMD EPYC), summing to 7 s.", "HSE06+SOC single point with band energies, 3 runs (20 atoms, 10 k-points, light settings): from 2.5 min (bands at 12 k-points) to 3.3 min (bands at 9 k-points) on 32 vCPUs, summing to 8.5 min.", "r²SCAN+SOC single point with band energies, 6 runs (20 atoms, 20 k-points): from 67 s to 3.2 min (both of those: bands at 78 k-points) on 16 vCPUs (Intel Xeon), summing to 13 min.", "BoltzTraP2, band interpolation and Boltzmann transport, 3 runs (20 atoms, 19 bands): from 13 s (371 irreducible k-points) to 21 s (702 irreducible k-points) on 4 vCPUs (AMD EPYC), summing to 49 s.", "Together these used 9.6 vCPU-hours."]}}